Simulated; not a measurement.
{"formula": "CaGeO3", "space_group": "P-1", "property": "point defect", "of": {"defect": "N on O's site", "site": ["O", "2i", 0.1984, 0.9793, 0.3776]}, "method": {"name": "HSE06 supercell at one k-point, with the atoms held where r²SCAN left them after a search in PBEsol, and corrected for its size", "program": "VASP 6.6.1, with our DFT code for the band gap and the permittivities, and pydefect 0.10.1 for the correction"}, "notes": ["Only the nearest neighbours are listed, so longer bonds may be left out.", "The remaining notes are on the crystal's structure and ground state.", "A crystal with this formula and space group has been made, but this one began from another, predicted structure, and needn't have the same arrangement of atoms.", "The gap in r²SCAN is typically 20 to 30% too narrow, by our tests."], "caution": "Some of these results are doubtful; see the notes after them.", "values": {"host_band_gap_eV": 5.22, "stable_charges": [0, -1], "further_charges_may_be_stable": true, "transition_levels": [{"charges": "0/-1", "above_valence_band_eV": 2.31, "below_conduction_band_eV": 2.91}]}, "structure": {"cell": {"a": 6.835, "b": 6.846, "c": 9.399, "alpha": 84.84, "beta": 70.65, "gamma": 77.32}, "sites": [["Ca", "2i", 0.0652, 0.4325, 0.1678], ["Ca", "2i", 0.2436, 0.2746, 0.4924], ["Ca", "2i", 0.2821, 0.8932, 0.8681], ["Ge", "2i", 0.1505, 0.9091, 0.2162], ["Ge", "2i", 0.2781, 0.7748, 0.4965], ["Ge", "2i", 0.4786, 0.4427, 0.8093], ["O", "2i", 0.0288, 0.2451, 0.7408], ["O", "2i", 0.0905, 0.1015, 0.0964], ["O", "2i", 0.0947, 0.6247, 0.5651], ["O", "2i", 0.1984, 0.9793, 0.3776], ["O", "2i", 0.2246, 0.5455, 0.9171], ["O", "2i", 0.3617, 0.8837, 0.6165], ["O", "2i", 0.3737, 0.3717, 0.2286], ["O", "2i", 0.4096, 0.7788, 0.104], ["O", "2i", 0.4803, 0.358, 0.634]], "relaxed_in": "r²SCAN", "starting_structure": "a calculated one from the Alexandria database"}, "ground_state": {"method": "r²SCAN", "program": "our DFT code", "energy_above_hull_meV_per_atom": 21, "magnetic_order": "none"}, "notes_on_the_results": {"notes": ["Charges from +1 to −1 were calculated, in a supercell of 90 atoms whose images lie 10.7 Å apart. There, at one mean-value k-point, away from Γ, VASP relaxed eleven defect structures with PBEsol, and then, with r²SCAN, the best at each charge that the defect held. A relaxation stops, often at its first step in the second functional, once it is predicted to gain under 4 meV more in the first or 8 meV in the second, and that gain is counted. One that runs out of steps may have up to 50 meV left. The size correction (after Kumagai and Oba) uses a static permittivity of 8.3 to 14.5 by axis. Of three sites it is on the one that is lowest at a charge of −1, by 1.02 and 1.18 eV in PBEsol. Its other charges were started only there, and on another site its levels may differ. Of the nine sites that O has, only three were calculated.", "VASP then ran HSE06 on three of the defect's structures and on the perfect cell, with the atoms held. Those are the states that were stable in r²SCAN or might become so, and the hybrid hasn't tested any other charge. The valence-band top is the perfect cell's highest level, moved by r²SCAN's step from its k-point to the true top, and the gap of 5.2 eV is HSE06's by our DFT code.", "The study in r²SCAN has these doubts. At a charge of +1, but for the move of the valence-band top to HSE06's, holes are bound hardly more deeply than in the perfect crystal, if at all, and may lie on the host. So that charge isn't counted. Whether a charge more positive than 0 is stable isn't known, since that turns on an energy that this method can't give. The hybrid ran only on its structures, so a level beside a charge of +1 isn't settled here either.", "As the Fermi level rises through the gap, the defect's charge goes from 0 to −1. (0/−1) lies 2.31 eV above the valence-band top and 2.91 eV below the conduction-band bottom. No positive state was found to be stable in the gap.", "Counting from the valence-band top, the study from r²SCAN's energies, in the same gap, has (+1/0) at 0.03 eV; (0/−1) at 2.35 eV. Not all of that study's levels are settled.", "At a charge of −1, it has 2 Ge at 1.78 to 1.81 Å and 1 Ca at 2.39 Å, where O had 2 Ge at 1.78 to 1.81 Å and 1 Ca at 2.50 Å. At a charge of 0, with one unpaired electron and 80% of the atoms' spin on one N, it has 2 Ge at 1.87 Å and 1 Ca at 2.50 Å, where O had 2 Ge at 1.78 to 1.81 Å and 1 Ca at 2.50 Å.", "HSE06 often makes so wide a gap too narrow, by a few tenths of an eV or, in the widest, by over 2 eV, so levels may lie further from one edge or both than is given, and one just inside the true gap may be missed.", "The remaining notes are on the crystal's structure and ground state.", "The crystal lies 21 meV per atom above another structure of this formula, one from the Materials Project in space group I4_1/a."], "on_the_method": {"known_error": "Only two deep acceptors' levels were checked, which were 0.06 and 0.13 eV deeper than measured."}}, "run_times": {"this_property": ["Our DFT code, r²SCAN single point (30 atoms, 24 k-points): 34 s on 4 vCPUs (Intel Xeon).", "Our DFT code, HSE06 single point with band energies (30 atoms, 18 k-points, bands at 3 k-points): 4.2 min on 16 vCPUs (Intel Xeon).", "Our DFT code, r²SCAN single point with band energies (30 atoms, 60 k-points, bands at 4 k-points): 9 s on 16 vCPUs (AMD EPYC).", "Our DFT code, r²SCAN DFPT Γ-point phonons, permittivity and Born charges with their ground state (30 atoms, 24 k-points, further k-points of its own for the field's response): 79 s on 16 vCPUs (AMD EPYC).", "pydefect, finite-size charge corrections, 12 runs: 2 to 3 s each on 4 vCPUs (AMD EPYC), summing to 29 s.", "Its runs, timed or not, include those on the perfect crystal, and the semilocal search for the defect's structures."]}}